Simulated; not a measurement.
{"formula": "Ga2O3", "space_group": "R-3", "property": "elastic stiffness", "method": {"name": "r²SCAN, from the stresses under strains of about 1% with the atoms relaxed, at 0 K", "program": "dft", "known_error": "In our tests of r²SCAN on semiconductors and insulators without moments, the bulk modulus was typically 6% from the measured one (167 crystals), and the shear modulus 4%, mostly too high (57)."}, "notes": ["The constants are the independent ones, in Voigt's notation, with x along a and y in the plane of a and b.", "The first three moduli are a polycrystal's, as Hill's means of Reuss's and Voigt's bounds, and they give the sound speeds and the Debye temperature. The hydrostatic bulk modulus is a single crystal's, in the limit of zero pressure. The minimum conductivity is Cahill's estimate of what vibrations alone would carry in the same solid fully disordered, at high temperature, and isn't the crystal's.", "An elastically stable crystal can still have unstable vibrations.", "The remaining notes are on the crystal's structure and ground state.", "The gap in r²SCAN is typically 20 to 30% too narrow, by our tests."], "caution": "The crystal's structure or ground state is in some doubt; see the notes after the results.", "values": {"bulk_modulus_GPa": 190, "shear_modulus_GPa": 93.7, "young_modulus_GPa": 242, "poisson_ratio": 0.29, "elastically_stable": true, "elastic_constants_GPa": {"C11": 398, "C12": 162, "C13": 91.5, "C33": 276, "C44": 67.0, "C14": 4.5, "C15": 12.8}, "density_g_per_cm3": 6.17, "hydrostatic_bulk_modulus_GPa": 185, "bulk_modulus_bounds_GPa": [185, 196], "shear_modulus_bounds_GPa": [88.6, 98.9], "universal_anisotropy_index": 0.64, "bulk_over_shear_modulus": 2.03, "young_moduli_along_x_y_z_GPa": [315, 315, 246], "linear_compressibilities_along_x_y_z_per_TPa": [1.34, 1.34, 2.74], "longitudinal_sound_speed_km_per_s": 7.15, "transverse_sound_speed_km_per_s": 3.9, "mean_sound_speed_km_per_s": 4.35, "debye_temperature_K": 599, "minimum_lattice_thermal_conductivity_W_per_m_K": 1.8}, "measured": ["Measured on Ga2O3 (C2/m): Debye temperature 738 K.", "Measured on Ga2O3 (C2/m): Debye temperature 562 K (single crystal, from elastic constants measured by resonant ultrasound spectroscopy).", "Measured on Ga2O3 (C2/m): Poisson's ratio 0.31 (single crystal, resonant ultrasound spectroscopy).", "Measured on Ga2O3 (β, C2/m): Young's modulus 228 GPa (single crystal).", "Measured on Ga2O3 (β, C2/m): Young's modulus 261 GPa (single crystal, nanomechanical resonators).", "Measured on Ga2O3 (C2/m): bulk modulus 182.6 GPa (single crystal, resonant ultrasound spectroscopy).", "Measured on Ga2O3 (β, C2/m): bulk modulus 202 GPa.", "Measured on Ga2O3 (β, C2/m): bulk modulus 185 GPa (Voigt average from measured single-crystal stiffnesses).", "Measured on Ga2O3 (α (corundum), R-3c): density 6.4762 g/cm³ (297 K, X-ray density).", "Measured on Ga2O3 (α, R-3c): density 6.44 g/cm³ (X-ray density).", "Measured on Ga2O3 (α (corundum type), R-3c): density 6.4762 g/cm³ (297 K, X-ray density).", "Measured on Ga2O3 (C2/m): shear modulus 79.9 GPa (single crystal, resonant ultrasound spectroscopy).", "Measured on Ga2O3 (β, C2/m): shear modulus 88 GPa (single crystal).", "Measured on Ga2O3 (β, C2/m): shear modulus 88 GPa (298 K, Voigt average of measured single-crystal stiffnesses)."], "structure": {"cell": {"a": 5.024, "c": 13.85}, "sites": [["Ga", "3a", 0, 0, 0], ["Ga", "3b", 0, 0, 0.5], ["Ga", "6c", 0, 0, 0.2005], ["O", "18f", 0.0145, 0.3133, 0.0913]], "relaxed_in": "r²SCAN", "starting_structure": "a calculated one from the Alexandria database"}, "ground_state": {"method": "r²SCAN", "program": "dft", "energy_above_hull_meV_per_atom": 88, "magnetic_order": "none"}, "notes_on_the_results": {"notes": ["The remaining notes are on the crystal's structure and ground state.", "The crystal lies 88 meV per atom above another structure of this formula, a measured one (COD 2004987) in space group C2/m."]}, "run_times": {"this_property": ["r²SCAN relaxation in a fixed cell for the elastic constants, 5 runs (10 atoms, 6×6×6 k-mesh): from 5 s (1 step) to 15 s (4 steps) on 16 vCPUs (Intel Xeon), summing to 54 s."]}}